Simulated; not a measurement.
{"formula": "CeNBr", "space_group": "P4/nmm", "property": "orbital make-up of the electronic states", "method": {"name": "r²SCAN+rVV10, with Löwdin's projections of the states", "program": "our DFT code", "known_error": "In our tests on 61 crystals, our DFT code and VASP agreed within 0.05 eV on a centre and 1 point on a share nine times in ten, but another choice of orbitals often changes a share by 10 to 60% of itself, and typically moves a centre by 0.1 eV, or by 0.3 for an early metal's d and 0.7 for a metal's p."}, "notes": ["Our DFT code projects the states on free atoms' orbitals, made orthogonal by Löwdin's method, and our own script averages over energy, so counts and shares are approximate.", "A shell's centre is the mean energy of the middle 80% of its filled states, over all its element's atoms, and its marks are the means around their 10% and 90% points. Its count includes its share of the bonds, so a formally empty shell has one too.", "What a shell has below the lowest energy that is counted, as in the 2s bands of N, O and F, is left out, so its count can be short.", "Energies are from the valence-band top, and states are counted down to −12 eV. A shell may have gaps between its marks, so its centre is a mean and needn't be a level. Weight in a distant band can pull a mark far out, and the centre too.", "The shares of the highest filled and the lowest empty state are means over any states that are degenerate with them. Those within 0.3 eV can differ, since a flatter band nearby can outweigh that state.", "The rest of the states lies in shells that aren't named, such as most elements' outer s, or in no orbital, as between the atoms. Most metals' empty p shells aren't projected on, so their neighbours' counts and shares take in part of that weight.", "The d shell of Ce is wide enough to take in part of the neighbours' states, so its weight in the filled states can be too high.", "These states are calculated without spin–orbit coupling, which would split Br 4p and Ce 4f.", "The remaining notes are on the crystal's structure and ground state.", "The gap in r²SCAN+rVV10 is typically 20 to 30% too narrow, by our tests."], "values": {"filled_shells": {"Ce 5d": {"electrons_per_atom": 1.8, "centre_eV": -2.7, "lower_mark_eV": -8.5, "upper_mark_eV": -1.1}, "Ce 4f": {"electrons_per_atom": 1.0, "centre_eV": -0.87, "lower_mark_eV": -2.2, "upper_mark_eV": -0.1}, "N 2p": {"electrons_per_atom": 3.6, "centre_eV": -1.46, "lower_mark_eV": -2.8, "upper_mark_eV": -0.3}, "Br 4p": {"electrons_per_atom": 5.3, "centre_eV": -2.29, "lower_mark_eV": -3.5, "upper_mark_eV": -0.9}}, "shares_within_0.3_eV_of_the_valence_band_top_percent": {"N 2p": 54, "Ce 4f": 30, "Br 4p": 10, "Ce 5d": 3, "the rest": 3}, "shares_within_0.3_eV_of_the_conduction_band_bottom_percent": {"Ce 4f": 98, "Ce 5d": 1, "Br 4p": 1}, "shares_of_the_highest_filled_state_percent": {"N 2p": 56, "Ce 4f": 34, "Br 4p": 4, "Ce 5d": 3, "the rest": 3}, "shares_of_the_lowest_empty_state_percent": {"Ce 4f": 99, "Ce 5d": 1}}, "structure": {"origin_choice": 2, "cell": {"a": 3.932, "c": 7.983}, "sites": [["Ce", "2c", 0.25, 0.25, 0.1432], ["N", "2a", 0.75, 0.25, 0], ["Br", "2c", 0.25, 0.25, 0.6509]], "relaxed_in": "r²SCAN+rVV10", "starting_structure": "a calculated one, made by putting other elements into a structure from the Materials Project or the Crystallography Open Database and relaxing it with the learned potential PET-OMat"}, "ground_state": {"method": "r²SCAN+rVV10", "program": "our DFT code", "energy_above_hull_meV_per_atom": 0, "magnetic_order": "none"}, "run_times": {"this_property": ["Our DFT code, r²SCAN+rVV10 single point with density of states (6 atoms, 196 k-points, 1,372-point k-mesh for the density of states): 12 s on 16 vCPUs (Intel Xeon)."]}}